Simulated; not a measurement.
{"formula": "Hf4CoCu", "space_group": "P4/mmm", "property": "relaxed structure and formation energy", "method": {"name": "r²SCAN", "program": "dft", "known_error": "On magnetic metals in our tests, it missed measured formation enthalpies by 0.08 eV per atom and volumes by 2% on average. Its competing phases and elements may have used any of our builds. Put on one zero, their energies agreed within 0.13 meV per atom in nine of ten, but about one magnetic run in fifty ended in another state."}, "notes": ["A learned potential took the relaxation's first steps, and DFT finished it. No distortion of lower symmetry was looked for, except any that an order of spins or orbitals brings, so the crystal may be unstable against one.", "The values with spin–orbit coupling rest on a further run, with no atom moved and the spins started along c. All the others leave it out.", "The hull is built from a list of measured and predicted phases of these elements, in the same method. Most of those were relaxed by a learned potential and then loosely by DFT, which in a few left the potential's cell as it was.", "In our tests the cohesive energies of 22 transition metals missed by 0.4 eV per atom on average, and a compound carries its elements' errors in proportion.", "The states at the Fermi level are averaged over about 0.1 eV.", "A label such as Hf1 counts that element's sites, in the structure's order.", "The formation energy is relative to hcp Hf, ferromagnetic fcc Co (lower in r²SCAN than its usual form) and fcc Cu.", "Our list of phases has no other structure of this formula, so none was compared.", "r²SCAN puts the magnetic metals Cr, Fe and Co too low in energy beside many of their compounds, so one that has been made can seem unstable, most of all where that element is among its competing phases. In our tests, the formation energies of CoSb, Co₂P, Zr₂Co, HfCo₂, FeGe, FeSi and Cr₃Si lay about 0.1 to 0.2 eV per atom above measured ones, but those of Pt's alloys with Cr or Fe (CrPt₃, FePt, FePt₃ and Fe₃Pt) lay about as far below.", "r²SCAN can give a metal moments that are too large, or that the real one lacks, and can choose the wrong order."], "structure": {"cell": {"a": 3.164, "c": 10.918}, "sites": [["Hf", "2g", 0, 0, 0.3409], ["Hf", "2h", 0.5, 0.5, 0.1483], ["Co", "1a", 0, 0, 0], ["Cu", "1d", 0.5, 0.5, 0.5]], "relaxed_in": "r²SCAN", "before_relaxation": {"source": "a calculated one from the Alexandria database", "space_group": "P4/mmm", "cell": {"a": 3.181, "c": 10.834}, "sites": [["Hf", "2g", 0, 0, 0.3375], ["Hf", "2h", 0.5, 0.5, 0.1448], ["Co", "1a", 0, 0, 0], ["Cu", "1d", 0.5, 0.5, 0.5]]}}, "values": {"formation_energy_eV_per_atom": -0.188, "energy_above_hull_meV_per_atom": 27, "cohesive_energy_eV_per_atom": 5.87, "band_gap_eV": 0.0, "states_at_fermi_level_per_eV_per_atom": 0.65, "unenhanced_sommerfeld_coefficient_mJ_per_K2_per_mol_of_atoms": 1.54, "density_g_per_cm3": 12.71, "volume_Å3_per_atom": 18.21, "magnetic_order": "ferromagnetic", "kind_of_order_is_decided_in_this_method": true, "net_moment_μB_per_formula_unit": 1.2, "formation_energy_with_spin_orbit_eV_per_atom": -0.194, "band_gap_with_spin_orbit_eV": 0.0, "states_at_fermi_level_with_spin_orbit_per_eV_per_atom": 0.64, "dimensions_of_bonding": 3, "is_polar": false, "nearest_neighbours_Å": {"Hf–Co": 2.76, "Hf–Cu": 2.83}, "neighbours": {"Hf1": "4 Cu at 2.83 Å and 9 Hf (4 at 3.07, 4 at 3.16 and 1 at 3.47 Å)", "Hf2": "4 Co at 2.76 Å and 9 Hf (4 at 3.07, 4 at 3.16 and 1 at 3.24 Å)", "Co": "8 Hf at 2.76 Å and 4 Co at 3.16 Å", "Cu": "8 Hf at 2.83 Å and 4 Cu at 3.16 Å [distorted cuboctahedron]"}, "lowest_mixture_of_other_formulas": [{"formula": "Hf2Cu", "space_group": "I4/mmm", "share_of_atoms": 0.5, "formation_energy_eV_per_atom": -0.153, "structure_is_from": "the Materials Project"}, {"formula": "HfCo", "space_group": "Pm-3m", "share_of_atoms": 0.333, "formation_energy_eV_per_atom": -0.412, "structure_is_from": "the Materials Project"}, {"formula": "Hf", "share_of_atoms": 0.167}], "energy_above_that_mixture_meV_per_atom": 27}, "run_times": {"relaxation_and_ground_state": ["The learned potential PET-OMat, first guess at the structure, which DFT may not use (6 atoms): 14 s on 4 vCPUs (AMD EPYC).", "r²SCAN single point, 10 runs: from 11 s (6 atoms, 100 k-points, spin-polarised) to 39 s (6 atoms, 968 k-points, spin-polarised) on 4 vCPUs (AMD EPYC), summing to 4.3 min.", "r²SCAN single point, 5 runs (spin-polarised): from 14 s (12 atoms, 200 k-points, light settings) to 52 s (24 atoms, 128 k-points, light settings) on 16 vCPUs (AMD EPYC), summing to 2.9 min.", "r²SCAN relaxation, 4 runs (spin-polarised): from 16 s (6 atoms, 392 k-points, 5 steps) to 61 s (12 atoms, 484 k-points, 4 steps) on 16 vCPUs (AMD EPYC), summing to 1.9 min.", "r²SCAN single point with band energies (6 atoms, 968 k-points, bands at 196 k-points, spin-polarised): 22 s on 16 vCPUs (AMD EPYC).", "r²SCAN single point with density of states (6 atoms, 243 k-points, 1,944-point k-mesh for the density of states, spin-polarised): 12 s on 16 vCPUs (AMD EPYC).", "r²SCAN+SOC single point with density of states (6 atoms, 243 k-points, 1,944-point k-mesh for the density of states): 33 s on 16 vCPUs (AMD EPYC).", "Together these used 1.9 vCPU-hours."]}}